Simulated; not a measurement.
{"formula": "Y4C2Se", "space_group": "R-3m", "property": "optical response and colour of a metal", "method": {"name": "r²SCAN+rVV10", "program": "dft", "known_error": "In our tests on 21 metals, its reflectance near 633 nm missed the measured one by 4 percentage points in the median, but by 19 to 28 in copper, TiN and AuAl₂, and in an earlier test by 38 in VN."}, "notes": ["The spectrum is that of independent particles, without local fields or spin–orbit coupling. The free electrons' damping isn't calculated, but taken as 0.1 eV. The transitions between bands are smeared by 0.1 eV, and their lifetimes, which would smooth peaks and dips, are left out.", "A reflectance is a flat surface's at normal incidence, and the colour is that of its mirror reflection in daylight. They and ε are means over polarisations. The film is free-standing and has that mean ε, and the sunlight is AM1.5G. The sphere is far smaller than the wavelength, and a value for a range is a mean over photon energy.", "Local fields would change ε most for light polarised perpendicular to its layers.", "The lowest plasmon is taken as the first energy at which ε₁ rises through zero with an ε₂ under 2, or under 5 if that zero is sharp. The strongest peak of energy loss can lie far higher. Over 8 eV ε₁ often grazes zero, so the plasmon can be many eV wide, and another zero could have counted. Its energy hasn't been tested against measurement."], "values": {"unscreened_plasma_energy_of_free_electrons_eV": 2.37, "least_unscreened_plasma_energy_over_polarisations_eV": 0.82, "polarisation_of_plasmon_and_onset": "across c", "lowest_plasmon_eV": 12.94, "interband_onset_eV": null, "reflectance_percent": {"450 nm": 35, "550 nm": 31, "633 nm": 32, "650 nm": 32}, "permittivity_at_633_nm": {"ε1": 7.6, "ε2": 7.3}, "interband_ε2": {"0.5 eV": 27, "0.75 eV": 13, "1 eV": 5.3, "1.25 eV": 3.1, "1.5 eV": 3.7, "2 eV": 7.4, "3 eV": 7.8, "5 eV": 5.9}, "colour_CIELAB": {"L*": 63, "a*": 2, "b*": -3, "C*": 3}, "sunlight_absorbed_by_an_opaque_piece_percent": 66, "daylight_through_a_10_nm_film_percent": 47, "width_of_hyperbolic_range_eV": 0.11, "absorption_of_a_small_sphere_in_water_um2_per_um3": {"400 to 700 nm": 14, "700 to 1350 nm": 9.1}, "mean_interband_ε2_from_800_to_2500_nm": 9.2}, "structure": {"cell": {"a": 3.693, "c": 38.429}, "sites": [["Y", "6c", 0, 0, 0.1196], ["Y", "6c", 0, 0, 0.2831], ["C", "6c", 0, 0, 0.4199], ["Se", "3a", 0, 0, 0]], "relaxed_in": "r²SCAN+rVV10", "starting_structure": "a calculated one from the Alexandria database"}, "ground_state": {"method": "r²SCAN+rVV10", "program": "dft", "energy_above_hull_meV_per_atom": 26, "magnetic_order": "none"}, "notes_on_the_results": {"notes": ["The free electrons' plasma energy is 2.37 eV (2.8 across c and 0.8 along c). The plasmon is given for light polarised across c, where the crystal conducts best. That polarisation's ε₁ first rises through zero at 1.14 eV, but with an ε₂ of 4.2 that is too damped to count as a plasmon. With such a loss a zero counts only if its width is under a fifth of its energy, and this one's width is 0.35 eV. The lowest zero that is sharp, or has little loss, is the plasmon at 12.94 eV.", "Up to 8 eV, the mean ε₂ of the transitions between bands has local peaks of 27 at 0.5 eV, 9.4 at 2.7 eV, 7.1 at 4.4 eV and 8.2 at 6.1 eV. For light polarised across c, the ε₂ of the transitions between bands is already over 1 at 0.3 eV, the lowest energy that is looked at, so no onset is given. A clear window, in which it stays under 1 just above the plasmon, is looked for only where the plasmon lies under 5 eV.", "Between 0.5 and 5 eV, a small sphere of it in water absorbs with its most prominent peak at 1.04 eV, where its cross-section for each volume is 17 μm² per μm³ and ε is −2.5 + 5.6i for the polarisation that absorbs most. By 5 eV that cross-section has risen further, to 39. The sphere's plasmon needs ε₁ near −3.5 and a small ε₂.", "From 0.3 eV, the lowest energy that is looked at, to 0.41 eV the crystal is hyperbolic: ε₁ is negative for one polarisation and positive for another, and in both larger in size than ε₂. The loss matters least at 0.30 eV, where ε is −62 + 52i across c and 31 + 18i along c. Its upper end is set by the negative ε₁, and just beyond it ε is −31 + 31i across c."]}, "run_times": {"this_property": ["r²SCAN+rVV10 single point with independent-particle optics (7 atoms, 432 k-points, 64 empty bands, k·p interpolation between the k-points): 8.7 min on 4 vCPUs (AMD EPYC)."]}}